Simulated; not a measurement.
{"film": "amorphous InGaZnO₄ of low density (5.24 g/cm³)", "defect": "one added H", "method": "Plane-wave PAW DFT in VASP 6.6.1, with the potentials In_d, Ga_d_GW, Zn, O and H, at 450 eV, in a periodic amorphous cell of about 72 metal atoms, made self-consistent at the one k-point (¼, ¼, ¼). Each run begins with a rough one in PBEsol, which in a charged cell gives a BRMIX warning, as it starts from neutral atoms. Every run is a single point at a structure that r²SCAN relaxed in our DFT code, in a cell that a learned potential had quenched. A defect's structure is a minimum from a search about one site. It needn't be the lowest there, nor its charge the stable one. The cell has one defect for about 100 O, and a uniform background cancels any charge. Its O are matched to the perfect film's by the least movement, which also names any vacant site, and a distance from the defect is from the nearest of that site and its H. r²SCAN and LAK are meta-GGAs, and HSE06 is a screened hybrid. A quadrupole coupling, as NMR sees it, is C_Q = eQV_zz/h, where V_zz is the largest principal value in size of the electric field gradient at the nucleus, with the atoms at rest and no spin. η is that tensor's asymmetry, from 0 to 1, and near 1 the sign of C_Q means little. Q is 2.85783 for ²H, −25.58 for ¹⁷O, 772 for ¹¹⁵In, 107 for ⁷¹Ga and 122 for ⁶⁷Zn, in mb (Pyykkö, Mol. Phys. 116, 1328, 2018), the last good to 8%. The cores are frozen, so their polarisation is left out. The atoms described are any H, any hydroxyl's O, the nearest metal to any H on metal and, where electrons are trapped, the nearby metal or pair of metals whose spheres gain most s electrons in r²SCAN. Beside an H, those must also match the metals that hold the electrons in our DFT code. If that leaves no O or no metal, the most changed one is added, which is that within 4 Å whose 1s level the defect moves most, up or down. In, Ga and Zn count as bonded to O within 2.65, 2.35 and 2.5 Å, and to H within 2.45, 2.2 and 2.25, and H to O within 1.3.", "film's_making": "The film is modelled by 8 cubic, periodic and stoichiometric cells of 168 atoms, with no surface and no hydrogen of their own. A learned potential cooled each from a melt, at 10 K/ps from 1,900 to 700 K, in a swollen box that it then released, which left it less dense, with wider voids. r²SCAN relaxed the cells to zero pressure, though a cube keeps a shear stress of about 1 GPa, and aged them: it put a vacancy (neutral, and +2) or a proton at each O, or a hydride beside each metal atom, relaxed, undid that and relaxed again, and kept any form that was over 0.04 eV lower with no O–O or metal–metal bond. A wider search can still find lower ones. A sputtered or ALD film isn't made so, and its structure may differ.", "known_errors": "Against PySCF's r²SCAN with all electrons in 11 small molecules, the gradients at In, Ga and Zn were on average 10 to 12% too small with the usual potentials, and 2 to 4% with semicore ones, which free the next s and p shells. With either they were about 4% too small at O, and 3% too large at H. In four cells of amorphous InGaZnO₄, semicore potentials raised In's by 10%, Ga's by 9% and Zn's by 4%. No value here is corrected for that. In five defects' cells with the usual potentials, a cutoff of 600 eV or four k-points moved an element's in r²SCAN by under 1% on average. No larger cell was tried, and no second code has repeated a film.", "lab_check": "Against seven measured couplings of Zn, Ga and O in crystalline oxides and hydroxides, r²SCAN's median miss was 20%, which misses our bar of 15%, LAK's 20% and HSE06's 18%. r²SCAN's were 20 to 26% too small at three Ga, 43% at the one Zn, and up to 17% too large at three O. With semicore potentials, which we tried afterwards, its median miss was 18%. We found none at In or H, or in a film.", "series": "Quadrupole couplings: added H atoms in amorphous InGaZnO₄ of low density (5.24 g/cm³)", "cell": {"name": "cell 1, site 128, from a later search", "atoms_with_no_defect": "In24 Ga24 Zn24 O96", "side_Å": 13.43, "film's_density_g/cm³": 5.24}, "charge": "+1", "hydrogen_is": "a hydroxyl", "atoms_within_4_Å_of_the_defect_or_described_below,_by_their_numbers_in_this_cell,_xyz_in_Å": "H 168: 0.00 0.00 0.00; O 89: 0.17 0.17 -0.96; O 104: -0.55 -0.82 1.45; Zn 61: -1.59 0.95 -1.49; Zn 50: 1.62 -1.36 -1.14; O 92: 2.22 -1.36 0.81; Zn 55: 1.59 1.46 -1.69; O 152: -2.02 1.84 0.23; In 22: -2.01 0.62 1.90; Ga 39: 0.92 -1.76 2.10; Zn 70: 2.90 0.45 1.24; O 128: 2.65 1.90 -0.02; O 93: -2.30 -0.71 -2.37; In 13: -1.89 -2.59 1.14; O 83: 2.54 -0.14 -2.26; O 155: 0.76 -2.95 -1.72; O 134: -3.25 -0.98 0.99; In 6: -1.15 -2.54 -2.48; O 140: -0.08 -3.33 1.88; O 97: -1.05 1.25 3.60; O 84: -1.68 2.48 -2.61; O 132: 2.35 0.89 3.09", "about_this_form": ["The film doesn't go back once this defect is undone, so its changes include a lasting rearrangement."], "nuclei": [{"nucleus": "²H of atom 168", "is": "a hydroxyl's H", "neighbours_(and_how_many_O_each_metal_has)": "nearest O at 0.987 and 1.76 Å; its O has Zn at 2.00 Å (4 O), Zn at 2.06 Å (4 O), Zn at 2.11 Å (4 O)", "C_Q_MHz": {"r²SCAN": 0.225, "LAK": 0.224, "HSE06": 0.227}, "η": {"r²SCAN": 0.08, "LAK": 0.09, "HSE06": 0.08}}, {"nucleus": "¹⁷O of atom 89", "is": "a hydroxyl's O", "neighbours_(and_how_many_O_each_metal_has)": "Zn at 2.00 Å (4 O), Zn at 2.06 Å (4 O), Zn at 2.11 Å (4 O); H at 0.987 Å", "from_the_defect_Å": 0.99, "in_the_perfect_film": "Zn at 1.99 Å (4 O), Zn at 2.09 Å (4 O), In at 2.16 Å (5 O), In at 2.26 Å (5 O)", "moved_from_there_Å": 1.4, "in_the_perfect_film_in_r²SCAN": {"C_Q_MHz": -1.62, "η": 0.66}, "C_Q_MHz": {"r²SCAN": -4.84, "LAK": -5.11, "HSE06": -4.94}, "η": {"r²SCAN": 0.51, "LAK": 0.4, "HSE06": 0.54}}, {"nucleus": "¹¹⁵In of atom 13", "is": "the most changed metal within 4 Å", "neighbours": "O at 2.09, 2.10, 2.11, 2.24 and 2.42 Å; nearest metal Ga at 3.05 Å", "from_the_defect_Å": 3.4, "in_the_perfect_film": "O at 2.06, 2.10, 2.13, 2.14 and 2.26 Å; nearest metal Ga at 2.91 Å", "moved_from_there_Å": 0.94, "in_the_perfect_film_in_r²SCAN": {"C_Q_MHz": 259, "η": 0.82}, "C_Q_MHz": {"r²SCAN": 358, "LAK": 351, "HSE06": 378}, "η": {"r²SCAN": 0.34, "LAK": 0.35, "HSE06": 0.34}}], "other_atoms_within_4_Å": {"columns": "the atom (and its neighbours), its distance from the defect in Å, C_Q in MHz in the perfect film in r²SCAN, the same here in r²SCAN, LAK and HSE06, and η here in r²SCAN", "rows": ["O 104 (In2Ga) 1.76 4.24 -3.34 -3.02 -3.53 0.75", "Zn 61 (4 O) 2.38 -19.5 19.3 19.6 19.7 0.45", "Zn 50 (4 O) 2.40 -16.7 26.0 26.5 26.5 0.90", "O 92 (GaZn3) 2.73 1.92 -2.44 -2.40 -2.53 0.12", "Zn 55 (4 O) 2.74 41.1 -22.3 -22.5 -23.1 0.66", "O 152 (InGaZn) 2.75 5.07 5.13 4.60 5.39 0.52", "In 22 (5 O) 2.84 200 140 139 147 0.74", "Ga 39 (4 O) 2.89 -15.3 17.5 17.5 18.3 0.56", "Zn 70 (4 O) 3.18 -18.9 -10.5 -10.6 -10.8 0.33", "O 128 (InGaZn2, was GaZn2) 3.26 4.76 1.62 1.57 1.63 0.40", "O 93 (InGaZn, was InGaZn2) 3.38 2.39 4.65 4.24 4.88 0.92", "O 83 (GaZn2) 3.41 4.73 -4.04 -3.72 -4.22 0.94", "O 155 (In2Zn) 3.50 5.07 6.27 5.82 6.54 0.54", "O 134 (In3Zn) 3.53 -2.34 -2.99 -2.88 -3.08 0.27", "In 6 (5 O) 3.73 278 228 222 239 0.94", "O 140 (In2Ga) 3.83 4.84 4.37 3.97 4.65 0.38", "O 97 (In2Zn) 3.96 3.05 3.61 3.23 3.78 0.52", "O 84 (In2Zn) 3.98 4.80 5.15 4.67 5.41 0.34", "O 132 (InGaZn) 3.98 5.23 5.41 5.06 5.61 0.09"]}, "run_times": ["r²SCAN ground state, with core levels and field gradients, in VASP, 2 runs (168 to 169 atoms): 744 to 1,159 s each on 16 vCPUs (AMD EPYC).", "LAK ground state, with core levels and field gradients, in VASP (169 atoms): 835 s on 16 vCPUs (AMD EPYC).", "HSE06 ground state, with core levels and field gradients, in VASP (169 atoms): 2,807 s on 16 vCPUs (Intel Xeon)."]}